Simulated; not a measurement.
{"formula": "ScIrSn", "space_group": "P-62m", "property": "optical response and colour of a metal", "method": {"name": "r²SCAN", "program": "dft", "known_error": "In our tests on 21 metals, its reflectance near 633 nm missed the measured one by 4 percentage points in the median, but by 19 to 28 in copper, TiN and AuAl₂, and in an earlier test by 38 in VN."}, "notes": ["The spectrum is that of independent particles, without local fields or spin–orbit coupling. The free electrons' damping isn't calculated, but taken as 0.1 eV. The transitions between bands are smeared by 0.1 eV, and their lifetimes, which would smooth peaks and dips, are left out.", "A reflectance is a flat surface's at normal incidence, and the colour is that of its mirror reflection in daylight. They and ε are means over polarisations. The film is free-standing and has that mean ε, and the sunlight is AM1.5G. The sphere is far smaller than the wavelength, and a value for a range is a mean over photon energy.", "The lowest plasmon is taken as the first energy at which ε₁ rises through zero with an ε₂ under 2, or under 5 if that zero is sharp. The strongest peak of energy loss can lie far higher."], "structure": {"cell": {"a": 7.518, "c": 3.46}, "sites": [["Sc", "3f", 0.3944, 0, 0], ["Ir", "1a", 0, 0, 0], ["Ir", "2d", "1/3", "2/3", 0.5], ["Sn", "3g", 0.7244, 0, 0.5]], "relaxed_in": "r²SCAN", "starting_structure": "a calculated one, made by putting other elements into a structure from the Materials Project or the Crystallography Open Database and relaxing it with the learned potential PET-OMat"}, "values": {"unscreened_plasma_energy_of_free_electrons_eV": 3.29, "least_unscreened_plasma_energy_over_polarisations_eV": 2.95, "polarisation_of_plasmon_and_onset": "along c", "lowest_plasmon_eV": 1.37, "interband_onset_eV": null, "width_of_clear_window_above_plasmon_eV": 0.0, "reflectance_percent": {"450 nm": 48, "550 nm": 47, "633 nm": 45, "650 nm": 45}, "permittivity_at_633_nm": {"ε1": 15, "ε2": 15}, "interband_ε2": {"0.5 eV": 37, "0.75 eV": 14, "1 eV": 5.5, "1.25 eV": 6.1, "1.5 eV": 9.5, "2 eV": 16, "3 eV": 16, "5 eV": 10}, "colour_CIELAB": {"L*": 74, "a*": -1, "b*": -1, "C*": 1}, "sunlight_absorbed_by_an_opaque_piece_percent": 52, "daylight_through_a_10_nm_film_percent": 23, "width_of_hyperbolic_range_eV": 0.22, "absorption_of_a_small_sphere_in_water_um2_per_um3": {"400 to 700 nm": 9.6, "700 to 1350 nm": 6.2}, "mean_interband_ε2_from_800_to_2500_nm": 12}, "ground_state": {"method": "r²SCAN", "program": "dft", "energy_above_hull_meV_per_atom": 0, "magnetic_order": "none"}, "notes_on_the_results": {"notes": ["The free electrons' plasma energy is 3.29 eV (3.0 across c and 3.9 along c). The plasmon is given for light polarised along c, where the crystal conducts best. With the transitions between bands, the lowest plasmon lies at 1.37 eV, where that polarisation's ε₁ rises through zero and ε₂, with the free electrons' part, is 4.5. With such a loss a zero counts only if its width is under a fifth of its energy, and this one's width is 0.22 eV, which depends on the assumed damping. By axis, the lowest plasmons are: none under 8 eV (a zero at 0.92 eV is too damped) across c and 1.37 eV along c.", "Up to 8 eV, the mean ε₂ of the transitions between bands has a local peak of 21 at 2.5 eV. For light polarised along c, the ε₂ of the transitions between bands is already over 1 at 0.3 eV, the lowest energy that is looked at, so no onset is given. It is over 1 at the plasmon, so no clear window, in which it would stay under 1, opens there.", "Between 0.5 and 5 eV, a small sphere of it in water absorbs with its most prominent peak at 1.30 eV, where its cross-section for each volume is 11 μm² per μm³ and ε is −3.0 + 4.9i for the polarisation that absorbs most. By 5 eV that cross-section has risen further, to 50. The sphere's plasmon needs ε₁ near −3.5 and a small ε₂.", "From 1.02 eV to 1.24 eV the crystal is hyperbolic: ε₁ is negative for one polarisation and positive for another, and in both larger in size than ε₂. The loss matters least at 1.13 eV, where ε is 10 + 6.5i across c and −11 + 6.5i along c. Its lower end is set by the positive ε₁, and just beyond it ε is 5.5 + 5.8i across c. Its upper end is set by the negative ε₁, and just beyond it ε is −5.1 + 5.3i along c."]}, "run_times": {"this_property": ["r²SCAN single point with independent-particle optics (9 atoms, 468 k-points, 144 bands, k·p interpolation between the k-points): 2.2 min on 4 vCPUs (AMD EPYC)."]}}